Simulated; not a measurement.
{"formula": "Ag3Co(CN)6", "space_group": "P-31m", "property": "quasiparticle band gap", "method": {"name": "G₀W₀ from r²SCAN with the DFT code's correction for the incomplete basis, without phonons or spin–orbit coupling, but for the values that name the coupling", "program": "The DFT code, with the basis correction from", "known_error": "In our tests on 9 compounds of Fe, Co or Ni, G₀W₀ from r²SCAN with the basis correction and the self-energy's diagonal alone missed 9 measured band gaps by 0.3 eV on average (by 35% in the median) and by 0.4 at worst, and was too wide in 8 and too narrow in 1. Spin–orbit coupling was included in 7 of those tests."}, "notes": ["If the gap lies between d levels of Co, it is among the least sure in GW, and can change by over 0.5 eV with the functional that GW starts from.", "For the gap with spin–orbit coupling, each band edge is moved as the coupling moves it in r²SCAN.", "Excitons absorb light below this gap: by some tens of meV in a covalent semiconductor, by up to several tenths of an eV in an oxide, and by 1 to 4 eV where molecular ions or separate groups, such as NO₂⁻ or VO₄³⁻, hold them."], "caution": "The crystal's structure or ground state is in some doubt; see the notes after the results.", "values": {"band_gap_eV": 5.65, "gap_type": "indirect", "valence_top_at": "A", "conduction_bottom_at": "L", "least_direct_gap_eV": 5.8, "least_direct_gap_at": "L", "numerical_error_eV": 0.25, "quasiparticle_weight_at_valence_top": 0.77, "quasiparticle_weight_at_conduction_bottom": 0.76, "gap_between_the_same_states_in_r²SCAN_eV": 3.49, "gap_between_the_same_states_with_bare_exchange_eV": 14.2, "band_gap_with_spin_orbit_eV": 5.59, "least_direct_gap_with_spin_orbit_eV": 5.77}, "structure": {"cell": {"a": 6.658, "c": 7.411}, "sites": [["Ag", "3f", 0.5, 0, 0], ["Co", "1b", 0, 0, 0.5], ["C", "6k", 0.2218, 0, 0.3462], ["N", "6k", 0.3455, 0, 0.2366]], "relaxed_in": "r²SCAN", "starting_structure": "a calculated one from the Materials Project"}, "ground_state": {"method": "r²SCAN", "program": "dft", "energy_above_hull_meV_per_atom": 370, "band_gap_eV": 3.49, "magnetic_order": "none"}, "notes_on_the_results": {"notes": ["On 24 k-points, with the screening and the empty bands cut off at 100 eV, G₀W₀'s gap is an unconverged 5.77 eV between the final edge states. Extrapolating the mesh, from 12 and 24 points, changes that by −0.03 eV. The DFT code's own correction for the incomplete basis, taken from two further runs on that finer mesh, one without it and one with it and with the program's own choice of bands and screening cutoff, changes it by −0.10 eV. The numerical error is about ±0.25 eV, mostly from the basis. The basis's share of that error isn't measured for this crystal, but is taken as 40% of the correction, and at least 0.25 eV.", "The compact d levels of Ag and Co converge very slowly with the basis in GW, so where they form a band edge, the gap rests on the DFT code's correction for that basis, and may be off by a few tenths of an eV. Its accuracy isn't established for Co, where the error may be larger.", "As is usual, this G₀W₀ takes only the self-energy's diagonal, and linearises the quasiparticle equation. The weights Z are from the runs without the basis correction.", "The DFT code gives the quasiparticle levels and their correction for the basis, and our own scripts extrapolate them in k-points and interpolate them onto a denser mesh of k-points.", "The remaining notes are on the crystal's structure and ground state.", "The crystal's relaxation moved far from the starting structure."]}, "run_times": {"this_property": ["G₀W₀@r²SCAN quasiparticle energies with their ground state (16 atoms, 12 k-points, 710 bands, 100 eV screening cutoff): 37 s on 4 vCPUs (Intel Xeon).", "G₀W₀@r²SCAN quasiparticle energies with their ground state (16 atoms, 24 k-points, 710 bands, 100 eV screening cutoff): 17 s on 16 vCPUs (Intel Xeon).", "r²SCAN single point with band energies (16 atoms, 48 k-points, bands at 5 k-points): 20 s on 4 vCPUs (Intel Xeon).", "G₀W₀@r²SCAN quasiparticle energies without the basis correction, with their ground state (16 atoms, 24 k-points, 710 bands, 100 eV screening cutoff): 45 s on 4 vCPUs (AMD EPYC).", "G₀W₀@r²SCAN quasiparticle energies with the basis correction, with their ground state (16 atoms, 24 k-points, 432 bands, 100 eV screening cutoff): 42 s on 4 vCPUs (AMD EPYC).", "r²SCAN+SOC single point with band energies (16 atoms, 48 k-points, with a search for the band edges over many further k-points): 9 s on 16 vCPUs (Intel Xeon).", "Together these used 17 vCPU-minutes."]}}